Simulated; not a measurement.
{"formula": "Al(SO4)(OH)", "space_group": "C2/c", "property": "Seebeck coefficient against doping and temperature", "of": {"carriers": "holes"}, "method": {"name": "Boltzmann equation at a constant relaxation time, on r²SCAN's bands with spin–orbit coupling", "program": "The DFT code and BoltzTraP2 26.3.1", "known_error": "In our only tests with gaps over 1 eV in r²SCAN, on three oxides and TiCoSb, whose gaps reach 2.2 eV, it fell short of all 14 measured coefficients, typically by a third."}, "notes": ["BoltzTraP2 interpolated the bands from 280 k-points that symmetry leaves distinct, and misses further points near the edges by about 1 meV.", "Each mass is that of one parabolic band with as many holes and the same conductivity or Seebeck coefficient.", "The values without an axis are for grains of all orientations side by side. In so low a symmetry the axes are the conductivity's principal ones, which are found anew at each doping and temperature.", "While one sign of carrier conducts, the coefficient depends on how the relaxation time changes with energy, and not on its length. The second set of values has scattering in proportion to the density of states, which in doped crystals missed measurements by more, nearly always falling short, and sometimes had the wrong sign.", "Doping only moves the Fermi level in the static crystal's bands, which is crude at 10²¹ per cm³. Phonon drag and polarons are left out, and whether the crystal can be so doped or so heated isn't calculated.", "The remaining notes are on the crystal's structure and ground state.", "The gap in r²SCAN is typically 20 to 30% too narrow, by our tests."], "caution": "Some of these results are doubtful; see the notes after them.", "structure": {"cell": {"a": 7.116, "b": 7.056, "c": 7.016, "beta": 119.27}, "sites": [["Al", "4a", 0, 0, 0], ["H", "4e", 0, 0.2222, 0.25], ["S", "4e", 0, 0.6234, 0.25], ["O", "4e", 0, 0.0853, 0.25], ["O", "8f", 0.0021, 0.2562, 0.5791], ["O", "8f", 0.1881, 0.502, 0.8457]], "relaxed_in": "r²SCAN", "starting_structure": "a calculated one from the Materials Project"}, "values": {"net_doping_per_cm3": [1e+18, 1e+19, 1e+20, 1e+21], "seebeck_coefficient_microvolt_per_K": {"300 K": [716, 518, 321, 136], "600 K": [783, 585, 387, 190], "900 K": [816, 617, 419, 221]}, "seebeck_coefficient_with_scattering_by_density_of_states_microvolt_per_K": {"300 K": [668, 470, 276, 109], "600 K": [751, 553, 355, 164], "900 K": [790, 592, 394, 198]}, "seebeck_coefficient_by_axis_microvolt_per_K": {"best conducting": {"300 K": [718, 520, 323, 138], "600 K": [782, 584, 386, 188], "900 K": [811, 613, 414, 216]}, "second": {"300 K": [730, 532, 335, 147], "600 K": [796, 598, 399, 202], "900 K": [828, 629, 431, 232]}, "third": {"300 K": [691, 493, 296, 112], "600 K": [768, 570, 372, 180], "900 K": [812, 614, 416, 221]}}, "conductivity_over_relaxation_time_1e18_per_ohm_m_s": {"300 K": [0.01, 0.1, 1.0, 9.3], "600 K": [0.0085, 0.085, 0.84, 8.0], "900 K": [0.0071, 0.071, 0.7, 6.7]}, "conductivity_over_relaxation_time_by_axis_1e18_per_ohm_m_s": {"best conducting": {"300 K": [0.018, 0.18, 1.8, 17], "600 K": [0.016, 0.16, 1.6, 15], "900 K": [0.013, 0.13, 1.3, 12]}, "second": {"300 K": [0.0064, 0.064, 0.64, 6.5], "600 K": [0.006, 0.06, 0.6, 5.8], "900 K": [0.0053, 0.053, 0.53, 5.1]}, "third": {"300 K": [0.0054, 0.054, 0.53, 4.2], "600 K": [0.0038, 0.038, 0.38, 3.4], "900 K": [0.0031, 0.031, 0.3, 2.8]}}, "fermi_level_below_the_valence_band_top_eV": {"300 K": [-0.15, -0.09, -0.03, 0.05], "600 K": [-0.36, -0.24, -0.12, 0.01], "900 K": [-0.59, -0.41, -0.23, -0.04]}, "conductivity_mass_in_electron_masses": {"300 K": [2.8, 2.8, 2.8, 3.0], "600 K": [3.3, 3.3, 3.3, 3.5], "900 K": [4.0, 4.0, 4.0, 4.2]}, "seebeck_mass_in_electron_masses": {"300 K": [5.6, 5.6, 5.6, 5.3], "600 K": [4.7, 4.7, 4.7, 4.4], "900 K": [4.0, 4.0, 4.0, 3.8]}, "highest_power_factor_over_relaxation_time_1e10_W_per_m_K2_s": {"300 K": 18, "600 K": 29, "900 K": 32}, "doping_at_that_power_factor_per_cm3": {"300 K": 7e+20, "600 K": 1e+21, "900 K": 1e+21}, "seebeck_coefficient_at_that_power_factor_microvolt_per_K": {"300 K": 159, "600 K": 190, "900 K": 221}, "gap_of_these_bands_eV": 6.85}, "ground_state": {"method": "r²SCAN", "program": "dft", "energy_above_hull_meV_per_atom": 0, "magnetic_order": "none"}, "notes_on_the_results": {"notes": ["The bands have a gap of 6.85 eV, against a gap of 6.85 eV without spin–orbit coupling.", "Within 0.3 eV of their top, the valence bands have maxima at the zone-boundary point k = (0.5, 0.5, 0) (2 valleys), at Γ (one valley, 0.14 eV lower) and at the zone-boundary point k = (0, 0, 0.5) (one valley, 0.23 eV lower). Here k is in the reciprocal axes of the conventional cell. Valleys with a barrier of under 15 meV between them count as one.", "The highest power factor is sought among the dopings of 10¹⁷ to 10²¹ per cm³ that give the coefficient the carriers' own sign, and leave the Fermi level within 0.5 eV of the gap. At 600 and 900 K it is still rising at one of those limits."]}, "run_times": {"this_property": ["r²SCAN+SOC single point with band energies, 3 runs (16 atoms, 64 k-points): from 12 s (bands at 42 k-points) to 45 s (bands at 208 k-points) on 16 vCPUs (Intel Xeon), summing to 78 s.", "BoltzTraP2, band interpolation and Boltzmann transport (16 atoms, 8 bands, 280 irreducible k-points): 6 s on 4 vCPUs (AMD EPYC).", "BoltzTraP2, band interpolation and search for valleys (16 atoms, 8 bands, 280 irreducible k-points): 4 s on 4 vCPUs (AMD EPYC).", "Together these used 21 vCPU-minutes."]}}